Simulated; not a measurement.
{"formula": "K2SnI2Cl2", "space_group": "C2/m", "property": "Mössbauer parameters", "of": {"nucleus": "119Sn"}, "method": {"name": "r²SCAN+rVV10", "program": "dft", "known_error": "In our tests its isomer shifts missed 27 measured ones by 0.12 mm/s on average, and its splittings were typically a quarter off, and too large for tin(II)."}, "notes": ["The parameters are for atoms at rest. Velocities are for the γ ray of 23.87 keV. The splitting has the sign of eQVzz, for the excited level's tabulated quadrupole moment Q of −132 mb (Stone, IAEA, INDC(NDS)-0833, 2021).", "The isomer shift is against CaSnO₃ or SnO₂, from the density at the nucleus by a straight line that is fitted to the measured shifts of 27 sites. How well it ranks similar crystals hasn't been tested.", "Spin–orbit coupling is left out, which can move the gradients at and beside Sn and I. In our tests it moved some heavy elements' by next to nothing, and Bi's in Bi₂Se₃ by over half.", "The remaining notes are on the crystal's structure and ground state.", "The gap of a halide in r²SCAN+rVV10 is typically 25 to 35% too narrow, by our tests."], "structure": {"cell": {"a": 15.892, "b": 4.513, "c": 8.426, "beta": 120.88}, "sites": [["K", "4i", 0.1596, 0, 0.6033], ["Sn", "2a", 0, 0, 0], ["I", "4i", 0.4623, 0, 0.229], ["Cl", "4i", 0.1951, 0, 0.2734]], "relaxed_in": "r²SCAN+rVV10", "starting_structure": "a calculated one from the Alexandria database"}, "values": {"sites": {"Sn": {"isomer_shift_mm_per_s": 4.16, "quadrupole_splitting_mm_per_s": 0.26, "Vzz_1e21_V_per_m2": -3.09, "asymmetry": 0.1, "Vzz_axis": "towards a neighbouring Cl"}}}, "ground_state": {"method": "r²SCAN+rVV10", "program": "dft", "energy_above_hull_meV_per_atom": 45, "magnetic_order": "none"}, "notes_on_the_results": {"notes": ["By Löwdin's projections, Sn's valence shell holds 1.96 s and 1.51 p electrons, of which the p orbital along the axis of Vzz holds 0.48 electrons, and the two across it 0.51 each on average. These counts move charge from anions to cations, so they compare only between sites with like neighbours, and to about 0.03 electron. In our tests an imbalance of under 0.2 electron followed the gradient poorly. In a few test crystals an s electron was worth about +3.6 mm/s of shift, and a p electron −0.4."]}, "run_times": {"this_property": ["r²SCAN+rVV10 single point with electric field gradients (7 atoms, 144 k-points): 34 s on 4 vCPUs (Intel Xeon).", "r²SCAN+rVV10 single point (7 atoms, 144 k-points): 45 s on 4 vCPUs (Intel Xeon).", "Together these used 5.3 vCPU-minutes."]}}